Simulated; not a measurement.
{"formula": "BaIrO3", "space_group": "Pm-3m", "property": "sound speeds, the Debye temperature, and rough estimates of the thermal conductivity", "method": {"name": "Christoffel's equation for sound, starting from the crystal as relaxed in revTPSS", "program": "VASP 6.6.1", "run_in": "revTPSS", "by_quantity": ["Debye temperature, longitudinal speed of sound, transverse speed of sound: revTPSS, from the elastic constants"], "in_general": "The elastic constants, from strained cells in the ground state's own method, give the speeds and the Debye temperature. Cahill's model gives the conductivity of a glass, and Slack's formula a rough one for the crystal, with no scattering calculated and the anharmonicity guessed from Poisson's ratio. In our test on 51 measured crystals, with r²SCAN's elastic constants, Slack's was typically off by a factor of 2.6, either way. The ground state's own program gives the stresses. Our own scripts fit the elastic constants to them, and apply the published formulas."}, "values": {"longitudinal_sound_speed_of_a_polycrystal_in_km/s": 5.42, "shear_sound_speed_of_a_polycrystal_in_km/s": 2.82, "Debye_mean_of_the_sound_speeds_in_km/s": 3.16, "highest_sound_speed_in_any_direction_in_km/s": 5.43, "lowest_sound_speed_in_any_direction_in_km/s": 2.81, "acoustic_impedance_of_a_polycrystal_in_MRayl": 52.2, "Debye_temperature_from_the_elastic_constants_in_K": 400, "least_lattice_thermal_conductivity_at_300_K_by_Cahill's_model_in_W/(m_K)": 0.98, "lattice_thermal_conductivity_at_300_K_by_Slack's_formula_in_W/(m_K)": null}, "structure": {"cell": {"a": 4.023}, "sites": [["Ba", "1a", 0, 0, 0], ["Ir", "1b", 0.5, 0.5, 0.5], ["O", "3c", 0, 0.5, 0.5]], "relaxed_in": "revTPSS", "starting_structure": "a calculated one from the Materials Project"}, "notes_on_the_results": {"notes": ["Sound, from the elastic constants by VASP's revTPSS: in a polycrystal 5.42 km/s lengthwise and 2.82 in shear, from a bulk modulus of 180 GPa, a shear modulus of 76.8 GPa and a density of 9.63 g/cm³. Its acoustic impedance is 52.2 MRayl.", "The three waves' speeds in km/s are 5.43, 2.81 and 2.81 along a. Over all directions they range from 2.81 to 5.43.", "Debye temperature: 400 K, from a mean speed of 3.16 km/s, which is over the single crystal's directions and weights the slowest waves most.", "Cahill's model gives 0.98 W/(m K) at 300 K for the conductivity that its lattice would have as a glass, which is roughly the least that it could have.", "In revTPSS it is a metal, whose electrons carry and scatter heat, so Slack's estimate is left out."]}, "run_times": {"this_calculation": ["The learned potential PET-OMat, finite-difference Hessian to precondition DFT's relaxation, 2 runs (5 atoms): 1 s each on 4 vCPUs (AMD EPYC).", "VASP, revTPSS relaxation in a fixed cell for the elastic constants, 2 runs (5 atoms, 17×17×17 k-mesh, 1 step): 4.3 to 4.4 min each on 16 vCPUs (AMD EPYC).", "Together these used 2.3 vCPU-hours."]}}